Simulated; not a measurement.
{"formula": "Na2BiPuO6", "space_group": "R3", "property": "magnetic ground state among collinear orders", "method": {"name": "r²SCAN+U (U = 1 eV on Pu)", "program": "dft", "known_error": "Our tests don't give its error for the magnetic order of a compound of Np or Pu, and it can choose the wrong order, or give one to a crystal that really has none."}, "notes": ["The moments are spins alone, and a site's is that within a sphere whose radius is about 0.4 of its atom's shortest bond.", "A label such as O1 counts that element's sites, in the structure's order.", "The values with spin–orbit coupling rest on a further run, with no atom moved and the spins started along c. All the others leave it out. A small change in an actinide's spin doesn't show that the coupling matters little.", "The moments on plutonium are the spins alone, without the orbital moment, which opposes the spin and is usually as large or larger. The real moments on plutonium, and their order, may be quite different, or they may vanish.", "The ground state's two gaps alone don't show whether spin–orbit coupling has inverted the bands.", "With spin–orbit coupling a gap in r²SCAN+U is usually too narrow, unless the bands are inverted, so it needn't be nearer the real one than the gap without."], "caution": "Some of these results are doubtful; see the notes after them.", "values": {"magnetic_order": "antiferromagnetic", "kind_of_order_is_decided_in_this_method": true, "net_moment_μB_per_formula_unit": 0.0, "site_moments_μB": {"Pu": [1.4, -1.4], "O1": [0.08, -0.08], "O2": [0.07, -0.07]}, "with_spin_orbit": {"sizes_of_spin_moments_μB": {"Pu": 1.26}}, "without_it_on_the_same_k_points": {"sizes_of_spin_moments_μB": {"Pu": 1.4}}, "list_of_orders": [{"order": "the ground state's order (spins opposed in 2/3 of the Pu–Pu pairs at 5.79 Å and 1/3 at 5.95 Å)", "energy_meV_per_magnetic_atom": -19.1}, {"order": "spins opposed in none of the Pu–Pu pairs at 5.79 Å and all at 5.95 Å", "energy_meV_per_magnetic_atom": -16.2}, {"order": "spins opposed in 2/3 of the Pu–Pu pairs at 5.79 Å and 2/3 at 5.95 Å", "energy_meV_per_magnetic_atom": -6.6}, {"order": "parallel spins", "energy_meV_per_magnetic_atom": 0}]}, "structure": {"cell": {"a": 5.785, "c": 14.779}, "sites": [["Na", "3a", 0, 0, 0], ["Na", "3a", 0, 0, 0.4948], ["Bi", "3a", 0, 0, 0.2236], ["Pu", "3a", 0, 0, 0.7189], ["O", "9b", 0.0195, 0.4078, 0.46], ["O", "9b", 0.0781, 0.7114, 0.3039]], "relaxed_in": "r²SCAN+U (U = 1 eV on Pu)", "starting_structure": "a calculated one from the Alexandria database"}, "ground_state": {"method": "r²SCAN+U", "program": "dft", "energy_above_hull_meV_per_atom": 81}, "notes_on_the_results": {"notes": ["By their coarse meshes of k-points, the list's energies can be several meV off.", "Spins are opposed in 2/3 of the Pu–Pu pairs at 5.79 Å and in 1/3 at 5.95 Å. The spins form alternating (101) layers, 4.7 Å apart.", "This is the lowest state found from five collinear starts. The list's distances and energies, per Pu, are from rougher runs with fewer k-points, on the structure relaxed from parallel spins. With the two compared states relaxed and with the full k-points, this state lies 19.8 meV per Pu below parallel spins. The list leaves out the state without moments, which lies at +963.", "The electrons with a U may settle in several states, and this is the lowest that a search found in this cell."]}}